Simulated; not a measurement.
{"formula": "Y2S3", "space_group": "P2_1/m", "property": "the gap, split-off energies, and Rashba and valley splittings of an insulator", "method": {"name": "a study of the band edges with spin–orbit coupling, starting from the crystal as relaxed in r²SCAN", "program": "dft", "settings": {"functional": "r2SCAN"}, "run_in": "r²SCAN with spin–orbit coupling", "as_run": ["The DFT code calculated the crystal again in r²SCAN with spin–orbit coupling, self-consistently and with no atom moved."], "in_general": "The DFT code finds the band edges self-consistently with spin–orbit coupling, on the ground state's structure. A Rashba or other linear coefficient is half the slope at which the spins' branches part, from where time reversal joins them. In r²SCAN, split-off energies lie typically 5% under the measurements in Carrier and Wei (arXiv:cond-mat/0403409). One giant Rashba splitting matches Sakano's photoemission (arXiv:1205.3005). The gaps are too narrow. The DFT code gives the levels and spins. Our own scripts take their differences and slopes, and take the crystal field out of a split-off energy by Hopfield's model."}, "notes": ["The DFT code calculated the crystal again in r²SCAN with spin–orbit coupling, self-consistently and with no atom moved.", "The crystal has an inversion, which with time reversal keeps every level twofold, so no band's spins are split."], "values": {"band_gap_with_spin–orbit_coupling_in_r²SCAN_in_eV": 1.87, "split-off_energy_of_the_valence_edge_in_r²SCAN_in_eV": null, "spin_splitting_at_the_valence_edge_in_r²SCAN_in_meV": 0, "linear_coefficient_of_the_valence_edge's_spin_splitting_in_r²SCAN_in_eV_Å": 0, "share_of_Rashba's_pattern_in_the_valence_edge's_spins_in_r²SCAN_in_%": 0, "share_of_the_valence_edge's_spins_on_one_axis_in_r²SCAN_in_%": null, "overall_share_of_the_valence_edge's_spins_on_one_axis_in_r²SCAN_in_%": null, "split-off_energy_of_the_conduction_edge_in_r²SCAN_in_eV": null, "spin_splitting_at_the_conduction_edge_in_r²SCAN_in_meV": 0, "linear_coefficient_of_the_conduction_edge's_spin_splitting_in_r²SCAN_in_eV_Å": 0, "share_of_Rashba's_pattern_in_the_conduction_edge's_spins_in_r²SCAN_in_%": 0, "share_of_the_conduction_edge's_spins_on_one_axis_in_r²SCAN_in_%": null, "overall_share_of_the_conduction_edge's_spins_on_one_axis_in_r²SCAN_in_%": null, "valley_splitting_of_the_valence_edge_in_r²SCAN_in_meV": 0}, "structure": {"cell": {"a": 10.201, "b": 4.033, "c": 17.646, "beta": 98.63}, "sites": [["Y", "2e", 0.013, 0.25, 0.101], ["Y", "2e", 0.3112, 0.25, 0.4798], ["Y", "2e", 0.3126, 0.25, 0.7796], ["Y", "2e", 0.3757, 0.25, 0.0699], ["Y", "2e", 0.6702, 0.25, 0.7185], ["Y", "2e", 0.9513, 0.25, 0.3852], ["S", "2e", 0.1323, 0.25, 0.9687], ["S", "2e", 0.1816, 0.25, 0.3184], ["S", "2e", 0.2306, 0.25, 0.6273], ["S", "2e", 0.4484, 0.25, 0.9248], ["S", "2e", 0.4928, 0.25, 0.2319], ["S", "2e", 0.5491, 0.25, 0.5757], ["S", "2e", 0.7897, 0.25, 0.8687], ["S", "2e", 0.8619, 0.25, 0.2177], ["S", "2e", 0.8844, 0.25, 0.5327]], "relaxed_in": "r²SCAN", "starting_structure": "a measured one from the Crystallography Open Database"}, "notes_on_the_results": {"notes": ["Band gap with the coupling: 1.87 eV, direct, at Γ, against 1.87 eV without it.", "Without the coupling, neither edge is a threefold level that lies clear of the other bands, so no split-off energy is given."]}, "run_times": {"this_calculation": ["r²SCAN+SOC single point with band energies (30 atoms, 16 k-points, with a search for the band edges over many further k-points): 25 s on 16 vCPUs (AMD EPYC)."]}}